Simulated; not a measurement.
{"formula": "SiSe2", "space_group": "P2_1/c", "property": "point defect", "of": {"defect": "As on Si's site", "site": ["Si", "4e", 0.3649, 0.1951, 0.3578]}, "method": {"name": "HSE06 supercell at one k-point, with the atoms held where r²SCAN+rVV10 left them after a search in PBEsol, and corrected for its size", "program": "VASP 6.6.1, with our DFT code for the band gap and the permittivities, and pydefect 0.10.1 for the correction", "known_error": "Twenty donors' levels were 0.13 eV from measured ones on average, but the eight deeper than 0.1 eV were 0.3 off and the worst 1.2."}, "notes": ["Only the nearest neighbours are listed, so longer bonds may be left out.", "The remaining notes are on the crystal's structure and ground state.", "The gap in r²SCAN+rVV10 is typically 20 to 30% too narrow, by our tests."], "caution": "Some of these results are doubtful; see the notes after them.", "values": {"host_band_gap_eV": 3.24, "stable_charges": [1, 0, -1], "transition_levels": [{"charges": "+1/0", "above_valence_band_eV": 1.25, "below_conduction_band_eV": 2.0}, {"charges": "0/-1", "above_valence_band_eV": 1.68, "below_conduction_band_eV": 1.57}]}, "structure": {"cell": {"a": 6.302, "b": 16.984, "c": 6.173, "beta": 100.23}, "sites": [["Si", "4e", 0.1231, 0.0644, 0.1221], ["Si", "4e", 0.3649, 0.1951, 0.3578], ["Se", "4e", 0.0084, 0.0488, 0.7524], ["Se", "4e", -0.0024, 0.6809, 0.2584], ["Se", "4e", 0.4929, 0.1918, 0.7288], ["Se", "4e", 0.4856, 0.0778, 0.2434]], "relaxed_in": "r²SCAN+rVV10", "starting_structure": "a calculated one from the Materials Cloud three-dimensional crystals database, as copied in the data set Massive Atomic Diversity"}, "ground_state": {"method": "r²SCAN+rVV10", "program": "our DFT code", "energy_above_hull_meV_per_atom": 0, "magnetic_order": "none"}, "notes_on_the_results": {"notes": ["Charges from +1 to −1 were calculated, in a supercell of 72 atoms whose images lie 9.6 Å apart. There, at one mean-value k-point, away from Γ, VASP relaxed ten defect structures with PBEsol, and then, with r²SCAN+rVV10, the best at each charge that the defect held. A relaxation stops, often at its first step in the second functional, once it is predicted to gain under 4 meV more in the first or 8 meV in the second, and that gain is counted. One that runs out of steps may have up to 50 meV left. The size correction (after Kumagai and Oba) uses a static permittivity of 5.0 to 7.2 by axis. Of two sites it is on the one that is lowest at a charge of +1, by 0.01 eV in PBEsol. Its other charges were started only there, and on another site its levels may differ.", "VASP then ran HSE06 on three of the defect's structures and on the perfect cell, with the atoms held. Those are the states that were stable in r²SCAN or might become so, and the hybrid hasn't tested any other charge. The valence-band top is the perfect cell's highest level, moved by r²SCAN's step from its k-point to the true top, and the gap of 3.2 eV is HSE06's by our DFT code.", "As the Fermi level rises through the gap, the defect's charge goes from +1 to 0, then −1. (+1/0) lies 1.25 eV above the valence-band top and 2.00 eV below the conduction-band bottom. (0/−1) lies 1.68 eV above the valence-band top and 1.57 eV below the conduction-band bottom.", "Counting from the valence-band top, the study from r²SCAN+rVV10's energies, in the same gap, has (+1/0) at 1.11 eV; (0/−1) at 1.62 eV.", "At a charge of +1, it has 4 Se at 2.36 Å, where Si had 4 Se at 2.29 Å. At a charge of 0, with one unpaired electron and 75% of the atoms' spin on three Se, it has 4 Se at 2.40 to 2.52 Å, where Si had 4 Se at 2.29 Å, and lies 0.3 Å off the site. At a charge of −1, it has 4 Se at 2.43 to 2.65 Å, where Si had 4 Se at 2.29 Å, and lies 0.6 Å off the site.", "HSE06 often makes so wide a gap too narrow, by a few tenths of an eV or, in the widest, by over 2 eV, so levels may lie further from one edge or both than is given, and one just inside the true gap may be missed."]}, "run_times": {"this_property": ["Our DFT code, r²SCAN single point, 2 runs (24 atoms): 21 s (16 k-points) and 58 s (64 k-points) on 4 vCPUs (Intel Xeon 6975P-C).", "Our DFT code, r²SCAN single point with band energies, 4 runs (24 atoms): from 17 s (30 k-points, bands at 4 k-points) to 80 s (16 k-points, bands at 30 k-points) on 4 vCPUs, summing to 3.1 min.", "Our DFT code, HSE06 single point with band energies (24 atoms, 16 k-points, bands at 2 k-points): 3.0 min on 32 vCPUs (AMD EPYC).", "Our DFT code, r²SCAN DFPT Γ-point phonons, permittivity and Born charges with their ground state (24 atoms, 30 k-points, further k-points of its own for the field's response): 8 s on one H100 GPU.", "pydefect, finite-size charge corrections, 11 runs: 1 to 3 s each on 4 vCPUs (AMD EPYC), summing to 22 s.", "Its runs, timed or not, include those on the perfect crystal, and the semilocal search for the defect's structures."]}}